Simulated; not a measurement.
{"formula": "SiC", "space_group": "F-43m", "property": "dielectric response", "method": {"name": "r²SCAN perturbation theory, at 0 K", "program": "dft", "known_error": "In our tests against measurements, in r²SCAN, electronic permittivities of main-group and closed-shell compounds were typically 4% too high (65 crystals), and static ones under 20 were 4% off (85, mostly measured at room temperature)."}, "notes": ["The indices and the reflectance, at normal incidence, hold well below the gap and above the vibrations, and the polarisability is by Clausius and Mossotti's relation.", "The listed frequencies are harmonic, at Γ and transverse, with each degenerate set given once. Stability away from Γ wasn't calculated.", "The static permittivity is for a cell that keeps its shape, so it leaves out any part from a piezoelectric strain.", "The remaining notes are on the crystal's structure and ground state.", "The gap in r²SCAN is typically 20 to 30% too narrow, by our tests."], "caution": "The crystal's structure or ground state is in some doubt; see the notes after the results.", "structure": {"cell": {"a": 4.356}, "sites": [["Si", "4a", 0, 0, 0], ["C", "4c", 0.25, 0.25, 0.25]], "relaxed_in": "r²SCAN", "starting_structure": "a measured one from the Crystallography Open Database"}, "values": {"static_permittivity": 9.8, "electronic_permittivity": 6.52, "ionic_permittivity": 3.28, "refractive_index": 2.55, "principal_refractive_indices": [2.554, 2.554, 2.554], "birefringence": 0.0, "reflectance_below_the_gap": 0.191, "electronic_polarisability_Å3_per_formula_unit": 3.2, "static_permittivity_tensor": [[9.8, 0, 0], [0, 9.8, 0], [0, 0, 9.8]], "electronic_permittivity_tensor": [[6.52, 0, 0], [0, 6.52, 0], [0, 0, 6.52]], "born_charges_e": [{"site": "Si", "mean": 2.72}, {"site": "C", "mean": -2.72}], "infrared_active_frequencies_cm-1": [799], "permittivity_that_each_adds": [3.28], "other_optical_frequencies_cm-1": [], "highest_polar_longitudinal_frequency_cm-1": 979}, "measured": ["The measured highest Raman-active phonon that isn't an LO mode is 795 cm⁻¹, by Raman spectroscopy, on a single crystal (Cheng et al., Nature Communications, 2022).", "The measured static permittivity is 9.72 (quoted by Leveillee et al., arXiv:2301.02323, 2023).", "The measured electronic permittivity is 6.52 (quoted by Leveillee et al., arXiv:2301.02323, 2023).", "The measured refractive index is about 2.554, in the long-wavelength limit, extrapolated from 467–691 nm, at 300 K (quoted by the Ioffe Institute's archive of semiconductors).", "A measured frequency includes anharmonicity, which a harmonic one leaves out, and a mode that the measurement doesn't see can lie higher.", "A static permittivity can change greatly with temperature where a phonon is soft.", "An index that is measured with visible or near-infrared light lies above its long-wavelength limit, and the more so the nearer the light is to the gap.", "Measured: electronic permittivity 6.52 (3C, 300 K).", "Measured: electronic permittivity 6.52 (3C).", "Measured: highest zone-centre phonon 797.5 cm⁻¹ (3C (zinc blende), 292 K, FTIR reflectance).", "Measured: refractive index 2.65 (cubic, at 589 nm).", "Measured: refractive index 2.55 (3C, 300 K, infrared).", "Measured on SiC (hexagonal (synthetic moissanite), P63mc): size of the birefringence 0.043 (single crystal, at 589 nm).", "Measured on SiC (phase not stated): size of the birefringence 0.043 (visible).", "Measured on SiC (moissanite, P63mc): size of the birefringence 0.043 (synthetic).", "Measured: static permittivity 9.7 (3C, 300 K).", "Measured: static permittivity 10 (3C).", "Measured: zone-centre LO phonon 972 cm⁻¹ (3C, bulk value).", "Measured: zone-centre LO phonon 971 cm⁻¹ (3C, single crystal, 298 K, Raman).", "Measured: zone-centre LO phonon 972 cm⁻¹ (cubic)."], "ground_state": {"method": "r²SCAN", "program": "dft", "energy_above_hull_meV_per_atom": 0, "magnetic_order": "none"}, "notes_on_the_results": {"notes": ["The ions' part of the static permittivity comes from the vibration at 799 cm⁻¹, whose kinetic energy is 70% C and 30% Si.", "The remaining notes are on the crystal's structure and ground state.", "One structure of this formula that might lie lower, SiC (space group R3m, with 98 atoms in its primitive cell), went uncalculated, so the energy above the hull may be too low."]}, "run_times": {"this_property": ["r²SCAN DFPT Γ-point phonons, permittivity and Born charges with their ground state (2 atoms, 432 k-points, 576-point k-mesh for the field's response in a reduced basis): 23 s on 4 vCPUs (Intel Xeon)."]}}